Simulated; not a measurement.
{"formula": "La2InGe", "space_group": "Amm2", "property": "magnetic moments under pressure", "method": {"name": "r²SCAN, from cells of slightly less and more volume with the shape and atoms relaxed, at 0 K", "program": "dft", "known_error": "In our tests of r²SCAN on three strongly magnetic metals, the net moment's fall with pressure was within 12% of the measured one in two of them, but three times too small in YFe₂, and in 29 crystals whose d ln m/d ln V was 1 or more, another meta-GGA found no magnetic order in half, and typically differed by a factor of two in the rest."}, "notes": ["The remaining notes are on the crystal's structure and ground state.", "r²SCAN can give a metal moments that are too large, or that the real one lacks, and can choose the wrong order."], "caution": "The crystal's structure or ground state is in some doubt; see the notes after the results.", "structure": {"cell": {"a": 4.343, "b": 4.689, "c": 11.789}, "sites": [["La", "2a", 0, 0, 0], ["La", "2b", 0.5, 0, 0.2834], ["In", "2a", 0, 0, 0.7109], ["Ge", "2b", 0.5, 0, 0.5603]], "relaxed_in": "r²SCAN", "starting_structure": "a guess, made by putting other elements into another crystal's structure, and relaxing or resizing it with learned potentials"}, "values": {"log_moment_slope_with_log_volume": 0.11, "hydrostatic_bulk_modulus_GPa": 58.0}, "ground_state": {"method": "r²SCAN", "program": "dft", "energy_above_hull_meV_per_atom": 48, "magnetic_order": "ferromagnetic", "kind_of_order_is_decided_in_this_method": false}, "notes_on_the_results": {"notes": ["With 2% less and more volume (steps of 0.02 in ln V), and the shape and atoms relaxed, in the same magnetic order, the pressure changes by +1.21 and −1.11 GPa, which is a bulk modulus of 58.0 GPa. Each 1% of volume changes a by 0.33%, b by 0.35% and c by 0.32%.", "The integral of the spin density's size, which is 0.28 μB per atom, changes by −0.21% when squeezed and by +0.22% when stretched, so d ln m/d ln V is 0.11. The net moment changes by +0.001 and −0.001 μB per formula unit.", "The remaining notes are on the crystal's structure and ground state.", "The magnetic order is undecided, since the lowest states are too close to rank with confidence."]}, "run_times": {"this_property": ["r²SCAN relaxation in a fixed cell, 6 runs (4 atoms, 1,760 k-points, spin-polarised): from 30 s (1 step) to 3.3 min (4 steps) on 16 vCPUs, summing to 6.6 min."]}}